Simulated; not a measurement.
{"material": "amorphous SiO₂/largely crystalline HfO₂ with an oxide layer of 50% Be and 50% Zr", "family": "dipole layers between amorphous silica and largely crystalline hafnia", "design": {"dopant": "Zr", "codopant": "Be", "share": 50}, "added_cations_1e14_per_cm2": {"Be": 3.63, "Zr": 3.63}, "method": "Learned potentials made this structure. NEP89 quenched the two films, and PET-MAD relaxed them, and then, with every mass set to 25 u, melted the middle of the stack at 5000 K, held it at 3200 K for 4.5 ps, cooled it to 1400 K in 9 ps and then to 100 K, and relaxed it. r²SCAN at 500 eV (PAW, Γ point, dipole correction) then relaxed it for up to 12 steps, towards 0.12 eV/Å. Atoms tagged 0 stayed where the potentials put them, and those tagged 2 moved as one body. The undoped stacks' and crystalline oxides' values were calculated beforehand in the DFT code, with the same PAW files. A threshold shift is the vacuum step of a blank, which is the same stack with a layer of HfO₂, less this stack's.", "check_against_measurements": "This method missed its check: for six elements, differences between mean shifts were 0.32 V off, where 0.25 was allowed and predicting no change gives 0.44. That supports a large change's direction, and not its size. The other quantities are unchecked. No measured shift was compared for Be. No measured shift was compared for Zr.", "limits": "There is no silicon channel, gate metal or fixed charge, and the layer was put at the interface by hand. The potentials have no explicit long-range electrostatics. PET-MAD's energies favour large dipoles more than r²SCAN's do, so it probably exaggerates differences between layers. The slab's free faces can set its gap. The melt's height is fixed by an assumed volume for each oxide, which the added thickness mostly repeats.", "note": "This is one small glass. Its step scatters from glass to glass by 0.6 to 1.2 V, depending on the layer, so only the mean of many is a prediction. A state's shares are as the DFT code divides it among the atoms, and another division would give other shares.", "zero_of_the_shifts": "The blank only adds HfO₂ to HfO₂, which should shift nothing, yet its vacuum step lies 0.26 ± 0.05 V from that of the stack with no layer, for an unknown cause. So the zero of these shifts is unsure by about that much, and those from the blank were mostly more negative than the measured ones.", "threshold_shift_of_all_cells_V": {"mean": 0.034, "standard_error": 0.067, "cells": 128, "mean_from_the_stack_with_no_layer": 0.299}, "r2SCAN": {"vacuum_step_hafnia_less_silica_eV": -0.633, "slab_gap_eV": 4.43, "highest_filled_state_shares": {"O": 0.96, "Si": 0.0, "Hf": 0.04, "Zr": 0.0, "Be": 0.0}, "lowest_empty_state_shares": {"O": 0.4, "Si": 0.0, "Hf": 0.6, "Zr": 0.0, "Be": 0.0}, "threshold_shift_V": -0.643, "largest_force_left_eV_per_angstrom": 0.03, "dopants": {"Be": {"effective_coordination_number": 3.02, "oxygen_bond_angstrom": 1.546, "share_of_its_oxygens_on_Si": 0.4, "share_of_its_oxygens_on_Hf": 0.5}, "Zr": {"effective_coordination_number": 5.27, "oxygen_bond_angstrom": 2.084, "share_of_its_oxygens_on_Si": 0.35, "share_of_its_oxygens_on_Hf": 0.6}}, "Si_O_Si_bridges": 42, "oxygens_on_one_Si": 12, "O_O_bonds": 0}, "structure_from_the_learned_potentials": {"cell_angstrom": [10.5, 10.5, 28.0], "elements": "O O O O O O Si O Si Si Si O O O O O Si Si Si O O O O O O Si Si Si O O O Si O O O O Si O O O O Si O O O O Si Si O O Si Si O O Si O O O O O Si Si Si Si O O O Si O O O Si O O Hf O O Hf Hf Hf O O O Hf O O O O Hf O O O Hf O O Hf O O O O Hf O Hf O O Hf O O O O O O Hf Hf Hf O Hf Hf O O O Hf Hf O Hf O O O Hf O Hf O O O O O O O O Hf Hf O O Hf O O O O O O Zr O Be Zr O O Zr Be Zr O O Be O Be", "tags": "01000110010010111010110110011101111010000110111101110000110000011010101022221112112112212212212122211122122221112211111112221112121121212122221111111111111111111111", "positions_angstrom": [[2.609, 7.785, 8.093], [7.17, 4.616, 11.403], [5.663, 5.964, 8.31], [4.306, 8.141, 6.145], [8.296, 1.01, 5.981], [5.815, 7.183, 13.841], [9.937, 3.256, 14.132], [8.242, 5.737, 7.305], [5.286, 4.387, 8.244], [0.47, 4.939, 11.716], [10.488, 8.053, 6.259], [6.395, 3.799, 7.234], [5.763, 2.396, 12.022], [2.153, 3.563, 5.525], [5.298, 3.804, 9.764], [1.408, 9.965, 9.028], [4.214, 4.314, 13.887], [8.825, 5.439, 5.818], [1.321, 8.331, 8.903], [3.838, 4.085, 7.582], [5.281, 0.603, 10.335], [10.441, 8.091, 12.71], [0.274, 1.742, 5.815], [0.47, 3.626, 15.357], [8.073, 8.55, 11.722], [6.728, 1.001, 6.312], [0.624, 3.317, 6.059], [2.246, 9.096, 14.502], [7.811, 6.485, 9.613], [9.785, 10.191, 10.451], [6.477, 1.127, 7.94], [5.984, 0.03, 9.025], [1.497, 6.014, 12.302], [7.311, 9.678, 9.462], [9.892, 1.653, 14.199], [6.797, 8.0, 7.329], [0.168, 3.531, 9.196], [1.538, 8.068, 5.741], [9.853, 0.628, 8.009], [2.889, 5.972, 6.07], [6.051, 10.086, 5.888], [1.364, 7.623, 12.075], [0.497, 2.019, 9.726], [4.785, 4.361, 5.165], [5.634, 10.16, 12.808], [0.987, 4.475, 10.241], [6.031, 0.816, 11.776], [0.177, 0.471, 9.355], [9.567, 6.902, 5.521], [9.101, 4.025, 9.522], [8.241, 9.855, 10.79], [8.368, 5.189, 10.419], [9.976, 4.324, 5.489], [4.895, 9.647, 8.209], [7.15, 6.618, 8.122], [6.222, 2.207, 5.328], [8.532, 4.017, 14.241], [1.329, 7.811, 10.446], [7.487, 4.775, 5.056], [0.604, 3.731, 7.613], [3.409, 4.463, 6.048], [5.507, 8.925, 6.891], [6.265, 3.812, 5.614], [5.674, 3.859, 11.344], [2.423, 8.36, 13.022], [0.049, 7.833, 7.91], [0.133, 3.73, 12.701], [2.859, 7.511, 6.509], [9.515, 5.81, 11.444], [9.984, 9.557, 5.91], [7.656, 0.664, 11.562], [9.77, 0.587, 6.402], [8.952, 3.634, 20.93], [1.959, 8.886, 20.937], [7.202, 10.299, 21.416], [3.702, 1.24, 22.944], [5.607, 3.357, 17.155], [4.933, 7.268, 15.663], [2.028, 1.462, 18.663], [5.454, 2.386, 22.518], [6.92, 5.652, 15.978], [2.204, 2.966, 17.076], [3.708, 8.931, 22.895], [0.082, 9.584, 17.321], [4.899, 6.091, 17.38], [1.956, 6.164, 21.128], [7.205, 6.49, 22.94], [0.33, 2.64, 18.822], [7.204, 5.049, 21.414], [1.955, 3.636, 20.933], [8.951, 0.322, 17.293], [5.457, 3.632, 20.931], [3.704, 10.298, 21.419], [7.115, 5.455, 19.218], [8.954, 8.883, 20.934], [5.854, 1.925, 15.518], [0.206, 6.49, 22.942], [5.453, 0.912, 21.13], [7.205, 1.241, 22.94], [0.249, 0.116, 19.205], [9.104, 6.969, 18.761], [3.99, 5.544, 14.916], [8.953, 2.387, 22.515], [3.706, 3.681, 22.889], [3.489, 7.872, 19.136], [1.956, 7.635, 22.52], [1.955, 0.913, 21.129], [0.204, 1.241, 22.942], [3.706, 6.488, 22.94], [3.793, 2.612, 18.898], [7.218, 0.155, 19.341], [3.693, 5.305, 19.37], [0.204, 10.3, 21.418], [3.705, 5.049, 21.414], [7.419, 4.392, 17.552], [1.579, 0.48, 16.958], [5.612, 1.667, 18.932], [3.744, 4.282, 17.627], [5.245, 8.731, 17.837], [0.765, 8.769, 15.256], [6.089, 0.779, 17.215], [5.455, 7.636, 22.516], [1.954, 2.386, 22.518], [0.204, 8.932, 22.893], [5.426, 7.026, 19.066], [1.987, 5.481, 17.388], [7.27, 7.894, 18.962], [8.954, 0.91, 21.127], [1.934, 6.628, 19.017], [5.453, 8.884, 20.931], [7.198, 9.458, 17.541], [6.515, 8.731, 15.713], [5.455, 6.161, 21.125], [7.267, 2.727, 19.058], [7.202, 8.932, 22.89], [4.019, 1.425, 15.552], [7.204, 3.683, 22.892], [3.689, 0.091, 19.2], [0.202, 3.683, 22.889], [0.204, 5.051, 21.415], [8.955, 7.636, 22.519], [8.955, 6.162, 21.128], [2.123, 0.163, 14.172], [8.989, 1.628, 18.826], [0.205, 5.473, 19.349], [7.222, 0.872, 14.595], [8.915, 3.054, 17.253], [5.664, 3.662, 14.389], [2.981, 3.286, 13.924], [8.93, 9.625, 14.256], [2.163, 1.884, 15.148], [9.186, 5.563, 17.364], [9.039, 7.441, 12.351], [7.013, 8.94, 13.773], [4.68, 4.713, 12.314], [8.936, 8.335, 17.227], [0.266, 4.129, 17.376], [4.011, 9.221, 18.594], [7.157, 5.464, 14.088], [3.408, 8.513, 15.457], [0.506, 7.951, 18.511], [8.736, 0.666, 14.388], [8.334, 7.009, 13.654], [10.151, 8.753, 14.14]]}, "structure_after_r2SCAN": {"cell_angstrom": [10.5, 10.5, 28.0], "elements": "O O O O O O Si O Si Si Si O O O O O Si Si Si O O O O O O Si Si Si O O O Si O O O O Si O O O O Si O O O O Si Si O O Si Si O O Si O O O O O Si Si Si Si O O O Si O O O Si O O Hf O O Hf Hf Hf O O O Hf O O O O Hf O O O Hf O O Hf O O O O Hf O Hf O O Hf O O O O O O Hf Hf Hf O Hf Hf O O O Hf Hf O Hf O O O Hf O Hf O O O O O O O O Hf Hf O O Hf O O O O O O Zr O Be Zr O O Zr Be Zr O O Be O Be", "tags": "01000110010010111010110110011101111010000110111101110000110000011010101022221112112112212212212122211122122221112211111112221112121121212122221111111111111111111111", "positions_angstrom": [[2.609, 7.785, 8.093], [7.268, 4.671, 11.391], [5.663, 5.964, 8.31], [4.306, 8.141, 6.145], [8.296, 1.01, 5.981], [5.985, 7.336, 13.694], [10.097, 3.397, 14.048], [8.242, 5.737, 7.305], [5.286, 4.387, 8.244], [0.589, 5.057, 11.635], [10.488, 8.053, 6.259], [6.395, 3.799, 7.234], [5.811, 2.485, 11.998], [2.153, 3.563, 5.525], [5.364, 3.812, 9.751], [1.448, 10.005, 8.944], [4.35, 4.544, 13.781], [8.825, 5.439, 5.818], [1.329, 8.371, 8.868], [3.838, 4.085, 7.582], [5.304, 0.65, 10.32], [10.589, 8.222, 12.653], [0.274, 1.742, 5.815], [0.664, 3.839, 15.203], [8.187, 8.632, 11.641], [6.728, 1.001, 6.312], [0.624, 3.317, 6.059], [2.465, 9.328, 14.338], [7.839, 6.516, 9.597], [9.852, 10.257, 10.421], [6.477, 1.127, 7.94], [5.985, 0.037, 9.021], [1.616, 6.121, 12.252], [7.335, 9.704, 9.423], [10.105, 1.796, 14.14], [6.797, 8.0, 7.329], [0.233, 3.573, 9.198], [1.538, 8.068, 5.741], [9.853, 0.628, 8.009], [2.889, 5.972, 6.07], [6.051, 10.086, 5.888], [1.497, 7.732, 12.02], [0.578, 2.059, 9.699], [4.785, 4.361, 5.165], [5.722, 10.256, 12.779], [1.088, 4.563, 10.165], [6.083, 0.91, 11.737], [0.24, 0.522, 9.319], [9.567, 6.902, 5.521], [9.173, 4.063, 9.534], [8.3, 9.938, 10.711], [8.453, 5.249, 10.403], [9.976, 4.324, 5.489], [4.895, 9.647, 8.209], [7.15, 6.618, 8.122], [6.222, 2.207, 5.328], [8.675, 4.126, 14.168], [1.37, 7.873, 10.4], [7.487, 4.775, 5.056], [0.604, 3.731, 7.613], [3.409, 4.463, 6.048], [5.507, 8.925, 6.891], [6.265, 3.812, 5.614], [5.752, 3.95, 11.319], [2.588, 8.511, 12.892], [0.049, 7.833, 7.91], [0.243, 3.831, 12.585], [2.859, 7.511, 6.509], [9.626, 5.916, 11.37], [9.984, 9.557, 5.91], [7.702, 0.753, 11.458], [9.77, 0.587, 6.402], [9.227, 3.96, 20.729], [2.234, 9.212, 20.736], [7.477, 10.625, 21.214], [3.977, 1.566, 22.743], [5.876, 3.637, 16.972], [5.14, 7.495, 15.513], [2.302, 1.783, 18.482], [5.729, 2.712, 22.317], [7.126, 5.887, 15.839], [2.448, 3.261, 16.898], [3.982, 9.257, 22.694], [0.341, 9.882, 17.154], [5.162, 6.4, 17.236], [2.23, 6.49, 20.926], [7.48, 6.816, 22.739], [0.603, 2.942, 18.658], [7.478, 5.375, 21.213], [2.229, 3.962, 20.732], [9.215, 0.624, 17.098], [5.732, 3.958, 20.73], [3.978, 10.624, 21.218], [7.392, 5.772, 19.035], [9.228, 9.209, 20.733], [6.084, 2.181, 15.351], [0.48, 6.816, 22.741], [5.727, 1.238, 20.929], [7.479, 1.567, 22.739], [0.508, 0.422, 19.015], [9.37, 7.257, 18.55], [4.147, 5.715, 14.89], [9.228, 2.713, 22.314], [3.98, 4.007, 22.688], [3.736, 8.189, 18.924], [2.231, 7.961, 22.319], [2.229, 1.239, 20.928], [0.478, 1.567, 22.741], [3.981, 6.814, 22.739], [4.057, 2.931, 18.7], [7.5, 0.464, 19.144], [3.942, 5.603, 19.169], [0.479, 10.626, 21.217], [3.979, 5.375, 21.213], [7.684, 4.659, 17.41], [1.85, 0.764, 16.781], [5.866, 1.976, 18.749], [4.003, 4.595, 17.404], [5.518, 9.066, 17.695], [0.989, 9.037, 15.103], [6.348, 1.066, 17.035], [5.73, 7.962, 22.315], [2.229, 2.712, 22.317], [0.478, 9.258, 22.692], [5.698, 7.364, 18.901], [2.247, 5.783, 17.188], [7.551, 8.207, 18.773], [9.229, 1.236, 20.926], [2.205, 6.922, 18.821], [5.727, 9.21, 20.73], [7.464, 9.755, 17.357], [6.737, 8.906, 15.575], [5.73, 6.487, 20.924], [7.529, 3.025, 18.89], [7.476, 9.258, 22.689], [4.25, 1.709, 15.38], [7.479, 4.009, 22.691], [3.966, 0.41, 19.011], [0.476, 4.009, 22.688], [0.479, 5.377, 21.214], [9.23, 7.962, 22.318], [9.23, 6.488, 20.927], [2.389, 0.388, 13.976], [9.255, 1.92, 18.649], [0.471, 5.773, 19.143], [7.415, 1.096, 14.41], [9.187, 3.34, 17.104], [5.832, 3.928, 14.222], [3.121, 3.523, 13.782], [9.104, 9.799, 14.125], [2.364, 2.095, 15.004], [9.437, 5.85, 17.163], [9.194, 7.583, 12.285], [7.193, 9.091, 13.651], [4.756, 4.895, 12.187], [9.204, 8.632, 17.029], [0.533, 4.42, 17.208], [4.263, 9.538, 18.404], [7.35, 5.624, 13.977], [3.628, 8.755, 15.296], [0.772, 8.248, 18.32], [8.922, 0.833, 14.272], [8.526, 7.161, 13.59], [10.332, 8.937, 14.051]]}, "run_times": ["melt and quench of 2 cells with the learned potential PET-MAD, 64 runs (164 atoms): 2,131 to 5,766 s each on 4 vCPUs (AMD EPYC, Intel Xeon).", "r²SCAN relaxation, 128 runs (164 atoms): 101 to 643 s each on 16 vCPUs (AMD EPYC, Intel Xeon).", "HSE06 single point, 4 runs (164 atoms): 531 to 794 s each on 16 vCPUs (AMD EPYC, Intel Xeon)."]}